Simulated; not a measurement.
{"formula": "EuS", "space_group": "Fm-3m", "property": "the elastic constants, and the bulk, shear and Young's moduli", "method": {"name": "small strains, starting from the crystal as relaxed in r²SCAN+rVV10", "program": "our DFT code", "run_in": "r²SCAN+rVV10", "as_run": ["Our DFT code strained the relaxed crystal, in r²SCAN+rVV10."], "in_general": "The cell is strained slightly along each independent direction, its atoms are relaxed, and the elastic constants are read from the stresses, in the ground state's own method and magnetic order. The moduli are Hill's means for a dense polycrystal at 0 K. They say how a perfect crystal gives at first, and nothing of when it yields or breaks. Our DFT code, VASP or ABINIT gives the forces and stresses, and our own scripts fit the constants to them. Outside our DFT code they also relax the atoms, and they correct VASP's stress for its cutoff.", "caveats": ["The ground state's runs didn't search the filling of the open d or f shell, so a state of lower energy, perhaps with a gap, may have been missed."]}, "notes": ["Our DFT code strained the relaxed crystal, in r²SCAN+rVV10."], "values": {"bulk_modulus_in_GPa": 57, "shear_modulus_in_GPa": 43, "Young's_modulus_in_GPa": 103}, "structure": {"cell": {"a": 5.835}, "sites": [["Eu", "4a", 0, 0, 0], ["S", "4b", 0.5, 0.5, 0.5]], "relaxed_in": "r²SCAN+rVV10", "starting_structure": "a measured one from the Crystallography Open Database"}, "notes_on_the_results": {"notes": ["Elastic constants in GPa (atoms relaxed under strains of about 2%): C₁₁ = 152, C₁₂ = 9.7, C₄₄ = 29.9.", "A polycrystal, by Hill's mean: bulk modulus 57.3 GPa, shear modulus 42.7 GPa, Young's modulus 103 GPa, Poisson's ratio 0.20."]}, "run_times": {"this_calculation": ["Our DFT code, r²SCAN+rVV10 relaxation in a fixed cell for the elastic constants, 3 runs (2 atoms, 20×20×20 k-mesh, spin-polarised, 1 step): 31 s to 2.5 min each on 16 vCPUs (Intel Xeon), summing to 5.5 min."]}}